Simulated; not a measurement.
{"formula": "GeSi3O8", "space_group": "P3_221", "property": "doping limits", "method": {"name": "r²SCAN supercells of the charged native defects, at one k-point, corrected for their size, and set against HSE06's band edges", "program": "VASP 6.6.1, with our DFT code for the band edges and the permittivity, and pydefect 0.10.1 for the correction", "known_error": "Where two crystals' limits differed by 0.75 eV or more, the one with the lower value had reached the higher measured carrier density in 26 of 26 p-type pairs, mostly against three oxides, and 36 of 47 n-type ones, and in wide gaps the limits can be too hopeful by 0.7 eV or more."}, "notes": ["The limits are from vacancies of Ge, Si and O; interstitial Ge, Si and O; the antisites O on Si, O on Ge, Si on O, Ge on O and Ge on Si. Of the sites of O, only three were calculated. Net charges are in brackets, with any spin. With its electrons paired, each is taken at its usual charges, or, if it has none, at growing charges of both signs, up to one that is too great for it, and beyond 4 only as far as its ions' full charges lead. Unpaired electrons are tried where one of those states has a level for them. A listed state needn't be the defect's stable one anywhere in the gap, and at a high charge may include carriers that the host traps beside it. The supercell has 72 atoms, and its images lie 9.9 Å apart. There, at one mean-value k-point, away from Γ, VASP relaxed 134 defect structures with PBEsol, and then, with r²SCAN, each defect's best at each charge that it held. A relaxation stops, often at its first step in the second functional, once it is predicted to gain under 4 meV more in the first or 8 meV in the second, and that gain is counted. One that runs out of steps may have up to 50 meV left. The size correction (after Kumagai and Oba) uses a static permittivity of 4.7 to 5.0 by axis.", "A limit is the Fermi level at which the first of these native defects costs nothing, and says nothing of whether a dopant dissolves or is shallow.", "The remaining notes are on the crystal's structure and ground state.", "The gap in r²SCAN is typically 20 to 30% too narrow, by our tests."], "caution": "Some of these results are doubtful; see the notes after them.", "structure": {"cell": {"a": 9.877, "c": 5.465}, "sites": [["Ge", "3a", 0.2359, 0, "2/3"], ["Si", "3a", 0.7296, 0, "2/3"], ["Si", "6c", 0.232, 0.5026, 0.6811], ["O", "6c", 0.0582, 0.8527, 0.5585], ["O", "6c", 0.0658, 0.3701, 0.5717], ["O", "6c", 0.1408, 0.7072, 0.2306], ["O", "6c", 0.2095, 0.6407, 0.7957]], "relaxed_in": "r²SCAN", "starting_structure": "an ordered model of a disordered alloy, made by putting other elements into a structure from the Materials Project or the Crystallography Open Database and relaxing it with the learned potential PET-OMat"}, "values": {"host_band_gap_eV": 6.97, "p_type_limit_above_valence_band_eV": 0.63, "n_type_limit_below_conduction_band_eV": null, "growth_for_these_limits": "the best for each doping", "are_only_lower_bounds": true}, "ground_state": {"method": "r²SCAN", "program": "our DFT code", "energy_above_hull_meV_per_atom": 22, "magnetic_order": "none"}, "notes_on_the_results": {"notes": ["Aligned by the mean electrostatic potential, HSE06's valence-band top lies 0.87 eV below r²SCAN's, and its conduction-band bottom 0.35 eV above r²SCAN's, whose gap is 5.75 eV with the supercell's settings. The chemical potentials are bounded by the crystal's competing phases, calculated in our DFT code with r²SCAN at 0 K, and by O₂ at 1000 K and 1 bar, with free energies from CODATA and the NIST-JANAF tables. Any lower form of its own formula is ignored. These energies put the crystal 22 meV per atom above its competing phases of other formulas, which is within the functional's error, so it is taken as level with them, which narrows the chemical potentials' range or fixes them.", "p-type limit: 0.63 eV, counted from the valence-band top into the gap. With the Fermi level there, the O vacancy (2+) costs nothing. This is with chemical potentials, counted from the elements at 0 K, of −3.25 eV for Ge, −6.86 eV for Si and −1.10 eV for O, in equilibrium with O₂ gas at 1000 K and 1 bar, solid GeO₂ from the Materials Project and solid SiO₂ from the Materials Project.", "In that growth, with the Fermi level at the valence-band top, the formation energies, in the order in which the donors would pin it, are −1.25 eV for the O vacancy (2+), −1.20 eV for Ge on O (4+), −0.11 eV for interstitial Ge (2+), 0.07 eV for interstitial Ge (3+, spin 1/2), 0.12 eV for interstitial Ge (4+), 0.85 eV for interstitial Si (4+), 1.60 eV for Ge on O (3+, spin 1/2), 2.35 eV for interstitial Si (3+, spin 1/2), 3.57 eV for Si on O (4+), 5.59 eV for Si on O (6+), 4.82 eV for Si on O (5+, spin 1/2), 2.64 eV for Ge on O (2+), 4.73 eV for Si on O (3+, spin 1/2), 2.59 eV for the O vacancy (+, spin 1/2), 6.89 eV for Si on O (2+), 8.38 eV for O on Si (2+), 4.23 eV for interstitial Ge (+, spin 1/2), 10.70 eV for O on Ge (2+), 6.43 eV for Ge on O (+, spin 1/2), 8.24 eV for O on Si (+, spin 1/2), 8.49 eV for O on Ge (+, spin 1/2) and 9.55 eV for Si on O (+, spin 1/2). Where a defect costs more at a greater charge, by these energies it never takes that charge with the Fermi level in the gap. For a lower form of Si on O (6+) there is only a rough estimate from PBEsol, by which it would pin the Fermi level later. Around the O vacancy (2+), one Si atom nearby moves 1.4 Å away from the site, and then has 4 O at 1.59 to 1.80 Å, while one other Si atom moves 1.1 Å away from the site.", "n-type limit: not settled, since the whole cell rearranged around the Si vacancy (4−), which might pin first. The structures that did settle put it at 0.41 eV or more, counted from the conduction-band bottom into the gap. With the Fermi level at that value, interstitial O (2−) costs nothing. This is with chemical potentials, counted from the elements at 0 K, of 0.00 eV for Ge, −3.61 eV for Si and −2.73 eV for O, in equilibrium with elemental Ge, solid GeO₂ from the Materials Project and solid SiO₂ from the Materials Project.", "In that growth, with the Fermi level at the conduction-band bottom, the formation energies, in the order in which the acceptors would pin it, are −0.81 eV for interstitial O (2−), −0.14 eV for Ge on Si (2−), 0.15 eV for Ge on Si (−, spin 1/2), 2.12 eV for Ge on O (4−), 1.75 eV for Ge on O (3−, spin 1/2), 1.47 eV for Ge on O (2−), 1.82 eV for interstitial O (−, spin 1/2), 2.38 eV for Ge on O (−, spin 1/2), 5.25 eV for Si on O (2−), 8.06 eV for O on Si (2−), 8.78 eV for O on Ge (2−), 6.13 eV for Si on O (−, spin 1/2), 10.89 eV for O on Si (−, spin 1/2) and 11.15 eV for O on Ge (−, spin 1/2). Where a defect costs more at a greater charge, by these energies it never takes that charge with the Fermi level in the gap. For the Ge vacancy (4−), a lower form of O on Si (2−), O on Si (4−), O on Si (6−), O on Si (3−), a lower form of O on Ge (2−), O on Ge (4−), O on Ge (3−) and Si on O (4−) there is only a rough estimate from PBEsol, by which each would pin the Fermi level later. Interstitial O (2−) has 1 Si at 1.74 Å and 1 Ge at 1.82 Å, and 2 O atoms have moved 0.9 to 1.1 Å away from it.", "HSE06 often falls short in a gap this wide. DD-RSH-CAM, a hybrid whose exact exchange follows the crystal's screening in r²SCAN, puts the band edges 10.0 eV apart, by our DFT code and without spin–orbit coupling. In oxides that is often 0.5 eV or more too wide. With its edges in place of HSE06's, the same defects would give a p-type limit of 2.69 eV. That can't be trusted across so large a difference, but the limits from HSE06 are probably too hopeful.", "O on Si (4+), O on Si (3+), O on Ge (4+), O on Ge (3+), Ge on O (6+) and Ge on O (5+) are left out, since each doesn't hold that charge here, and takes electrons from the valence band or from distant atoms. O on Ge (6−) is left out, since it doesn't hold that charge here, and gives electrons to the conduction band or to distant atoms. Whether a defect holds a charge was tested only in PBEsol or r²SCAN, so a state that is left out might be held with the Fermi level between r²SCAN's band edge and HSE06's. The p-type limit lies beyond r²SCAN's own band edge, so such a state could pin the Fermi level sooner. One of the runs for O on Ge (6−) gave no usable energy, so a cheaper form may have been missed. A hole or an electron in a wide orbital that is made of a band's own states is taken to move with that band's edge from r²SCAN to HSE06. The formation energies above include that change, which is 1.74 eV for O on Ge (2+).", "A self-trapped hole in the perfect crystal, which isn't counted here, costs nothing with the Fermi level 0.75 eV above the valence-band top, so by this method it pins the Fermi level there first."]}, "run_times": {"this_property": ["Our DFT code, r²SCAN single point (36 atoms, 36 k-points): 25 s on 4 vCPUs (AMD EPYC).", "Our DFT code, HSE06 single point with band energies (36 atoms, 16 k-points, bands at 1 k-point): 73 s on 16 vCPUs (AMD EPYC).", "Our DFT code, r²SCAN single point with band energies (36 atoms, 45 k-points, bands at 4 k-points): 38 s on 4 vCPUs (AMD EPYC).", "Our DFT code, r²SCAN DFPT Γ-point phonons, permittivity and Born charges with their ground state (36 atoms, 36 k-points, 36-point k-mesh for the density and further k-points of its own for the field's response): 1.9 min on 16 vCPUs (AMD EPYC).", "pydefect, finite-size charge corrections, 169 runs: 2 to 3 s each on 4 vCPUs, summing to 7.5 min.", "Our DFT code, r²SCAN DFPT permittivity and Born charges with their ground state (36 atoms, 36 k-points, 36-point k-mesh for the density and further k-points of its own for the field's response): 36 s on 16 vCPUs (AMD EPYC).", "Our DFT code, RPA@r²SCAN dielectric matrix at one q-point with its ground state (36 atoms, 2 k-points, 1,926 empty bands, 150 eV screening cutoff): 79 s on 16 vCPUs (AMD EPYC).", "Our DFT code, DD-RSH-CAM single point (36 atoms, 16 k-points): 77 s on 16 vCPUs (AMD EPYC).", "Our DFT code, DD-RSH-CAM's screened stand-in single point with band energies (36 atoms, 16 k-points, bands at 1 k-point): 88 s on 16 vCPUs (AMD EPYC).", "Its runs, timed or not, include those on the perfect crystal, and any on an element, but not those behind its hull of competing phases."]}}